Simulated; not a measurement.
{"formula": "LaPdSi2", "space_group": "Cmcm", "property": "relaxed structure and formation energy", "method": {"name": "r²SCAN", "program": "dft", "known_error": "On alloys and other crystals with few anions or none in our tests, it missed measured formation enthalpies by 0.05 eV per atom and volumes by 1.5% on average. Its competing phases and elements may have used any of our builds. Put on one zero, their energies agreed within 0.13 meV per atom in nine of ten, but about one magnetic run in fifty ended in another state."}, "notes": ["A learned potential took the relaxation's first steps, and DFT finished it. No distortion of lower symmetry was looked for, except any that an order of spins or orbitals brings, so the crystal may be unstable against one.", "The hull is built from a list of measured and predicted phases of these elements, in the same method. Most of those were relaxed by a learned potential and then loosely by DFT, which in a few left the potential's cell as it was.", "In our tests the cohesive energies of 22 transition metals missed by 0.4 eV per atom on average, and a compound carries its elements' errors in proportion.", "The states at the Fermi level are averaged over about 0.1 eV.", "A label such as Si1 counts that element's sites, in the structure's order.", "The formation energy is relative to double hcp La, fcc Pd (ferromagnetic in r²SCAN, unlike the real metal; the moments lower that metal by about 10 meV per Pd atom) and diamond Si.", "Our list of phases has no other structure of this formula, so none was compared."], "values": {"formation_energy_eV_per_atom": -0.898, "energy_above_hull_meV_per_atom": 16, "cohesive_energy_eV_per_atom": 5.24, "band_gap_eV": 0.0, "states_at_fermi_level_per_eV_per_atom": 0.37, "unenhanced_sommerfeld_coefficient_mJ_per_K2_per_mol_of_atoms": 0.88, "density_g_per_cm3": 6.35, "volume_Å3_per_atom": 19.7, "magnetic_order": "none", "dimensions_of_bonding": 3, "is_polar": false, "nearest_neighbours_Å": {"Pd–Si": 2.44, "Si–Si": 2.45, "La–Si": 3.25}, "neighbours": {"La": "10 Si (4 at 3.25, 4 at 3.26 and 2 at 3.30 Å) and 4 Pd at 3.29 Å", "Pd": "5 Si (2 at 2.44, 1 at 2.46 and 2 at 2.47 Å) and 4 La at 3.29 Å", "Si1": "2 Si at 2.45 Å, 1 Pd at 2.46 Å and 6 La (2 at 3.25 and 4 at 3.26 Å)", "Si2": "4 Pd (2 at 2.44 and 2 at 2.47 Å), 4 Si at 3.04 Å and 4 La (2 at 3.25 and 2 at 3.30 Å)"}, "shortest_distances_of_other_pairs_Å": {"Pd–Pd": 3.87}, "lowest_mixture_of_other_formulas": [{"formula": "La2Pd3Si5", "space_group": "Ibam", "share_of_atoms": 0.625, "formation_energy_eV_per_atom": -0.872, "structure_is_by_analogy": true}, {"formula": "La2PdSi3", "space_group": "P6/mmm", "share_of_atoms": 0.375, "formation_energy_eV_per_atom": -0.984, "structure_is_by_analogy": true}], "energy_above_that_mixture_meV_per_atom": 16}, "structure": {"cell": {"a": 4.344, "b": 17.101, "c": 4.243}, "sites": [["La", "4c", 0, 0.1055, 0.25], ["Pd", "4c", 0, 0.3199, 0.25], ["Si", "4c", 0, 0.464, 0.25], ["Si", "4c", 0, 0.7506, 0.25]], "relaxed_in": "r²SCAN", "before_relaxation": {"source": "a calculated one from the Alexandria database", "space_group": "Cmcm", "cell": {"a": 4.355, "b": 17.14, "c": 4.248}, "sites": [["La", "4c", 0, 0.105, 0.25], ["Pd", "4c", 0, 0.3208, 0.25], ["Si", "4c", 0, 0.4641, 0.25], ["Si", "4c", 0, 0.7508, 0.25]]}}, "notes_on_the_results": {"notes": ["The relaxed crystal is itself among the listed phases, one built by analogy with a form of LaPtSi₂.", "No lower state came from starting with parallel or opposed spins."]}, "run_times": {"relaxation_and_ground_state": ["The learned potential PET-MAD, first guess at the structure, which DFT may not use (8 atoms): 17 s on 4 vCPUs (AMD EPYC).", "r²SCAN single point, 9 runs (8 atoms): from 8 s (240 k-points, light settings) to 18 s (512 k-points) on 4 vCPUs (AMD EPYC), summing to 1.9 min.", "r²SCAN single point, 4 runs (16 atoms, spin-polarised, light settings): from 9 s (100 k-points) to 15 s (120 k-points) on 16 vCPUs (AMD EPYC), summing to 49 s.", "r²SCAN relaxation, 2 runs (8 atoms, 4 steps): 7 s (280 k-points) and 14 s (512 k-points) on 16 vCPUs (AMD EPYC).", "r²SCAN single point with band energies (8 atoms, 270 k-points, bands at 236 k-points): 8 s on 16 vCPUs (AMD EPYC).", "Together these used 29 vCPU-minutes."]}}